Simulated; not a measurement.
{"what": "The passage of one Li atom through graphene with a single C vacancy.", "series": ["Metals through graphene with a single C vacancy (the metal changes)", "Li through graphene with a single C vacancy, under biaxial tension (the strain changes)", "Li through openings in graphene (the opening changes)"], "method": "Plane-wave PAW DFT in our DFT code, with a smooth cutoff about 390 eV, Gaussian smearing of 0.05 eV, a dipole correction and a search for lower electronic states at each minimum and top. Structures, and every value that names no other method, are from r²SCAN+rVV10 on a shifted 2×2 k-mesh, at its own lattice constant. The values of HSE06+rVV10, rev-vdW-DF2, RPBE are single points at those structures, and not their own minima or saddles. HSE06's rVV10 has our DFT code's own fitted damping. RPBE has no dispersion. Each value under energies includes the change that r²SCAN+rVV10 gave on a shifted 4×4 k-mesh. The periodic cell is neutral, with one guest, and the sheet free-standing, with no substrate, metal film or field. Energies are static, with no zero-point or thermal terms, and with collinear spin and no spin–orbit coupling.", "search": "The learned potential PET-MAD-S 1.6 proposed the structures: it dropped the atom on up to ten spots of each face (or of one, where they're alike) and put it at 16 random places in the sheet, all within 2.3 Å of the defect's middle, and relaxed 14 ways through, of which 1 had its minima relaxed in DFT. The minima and tops given here were then relaxed in r²SCAN+rVV10, with every atom free and the cell fixed, the tops by a climbing elastic band. The atom was also dropped into the widest channel in r²SCAN+rVV10 itself. The path is the lowest over all those hops, which may be joined through copies by symmetry. Hops that looked far lower than the highest weren't climbed. No path was tried on which the atom stays behind in place of one of the sheet's, so a lower route may exist.", "lab_check": "The barriers are unchecked, as we found no measured one for a metal's passage through a known opening. Against related measurements, mostly on supported sheets or bulk crystals, r²SCAN+rVV10 missed two of our marks. Taking a top under the free atom's energy plus 0.3 eV as passable, it gave 4 of 5 reported outcomes (3 of them inferred with DFT's help), but not the only one that was blocked, Au at bilayer silica. For K on graphene it gave a binding 46% (0.46 eV) stronger, and a height just over 7% lower, than those on graphite, against marks of 25% and 7%. It met our marks on 6 bond lengths in graphene's holes (1.2% off on average; 4 are EXAFS fits of N-doped carbon powders) and on adatoms' sites and magnetism (5 of 6 right, but not Co's site).", "known_errors": "The search can miss a lower path or minimum. A second one, with other random starts and twice the effort, moved 5 of 58 random cases' barriers by over 0.1 eV: one down by 0.4 eV (53%), and four up by 8 to 14%. Another learned potential led DFT to a barrier over 0.1 eV lower in 2 of 27 (by 4 to 5%), and to such a deeper minimum in 1 of 28 (by 7% of its binding). Cells about twice as large moved 10 barriers by 0.05 eV on average (1.5% of their mean, but 45% of the smallest), and their binding energies by up to 7%, though the cases that depend most on the k-mesh weren't among them. In 4 cases VASP, on the same structures, differed by up to 0.02 eV in the barrier (at most 8%) and up to 0.13 eV in the binding energy (29% of that one).", "definitions": "A minimum counts if the guest has pulled none of the sheet's atoms from its place and lies within 3.1 Å of the defect's axis, or else only where no other was found. A landing is the lowest such one that an atom dropped from that side relaxed into, which can lie within the sheet, or at which the proposed paths stopped at over 0.5 Å from the middle on that side, if the way from there has the same top. A barrier is the path's top over that landing, so it leaves out the energy to get away again afterwards. The binding energy is the free atom's and the empty sheet's, less that of the deepest minimum that counts, which needn't lie on the path. A height is over the sheet's middle plane, as that lies about the atom. The solid metal is bcc Li.", "empty_sheet": {"cell": "C71", "unstrained_lattice_constant_A": 2.455, "faces_are_alike": true, "widest_straight_channel_radius_to_the_nuclei_A": 1.4, "buckling_A": 0.01, "cell_moment_muB": {"r²SCAN+rVV10": 2.0, "HSE06+rVV10": 2.0, "rev-vdW-DF2": 1.86, "RPBE": 1.96}, "work_function_of_the_upper_face_eV": 4.51, "about": "This is the lowest form that was found from starts near the plain cut. One whose atoms have hopped to other sites could be lower.", "largest_move_as_the_opening_relaxed_A": 0.2}, "free_atom_moment_muB": {"r²SCAN+rVV10": 1.0, "HSE06+rVV10": 1.0, "rev-vdW-DF2": 1.0, "RPBE": 1.0}, "energies": {"barrier_from_above_eV": {"r²SCAN+rVV10": 2.77, "HSE06+rVV10": 2.92, "rev-vdW-DF2": 2.69, "RPBE": 2.74}, "binding_energy_eV": {"r²SCAN+rVV10": 2.74, "HSE06+rVV10": 2.77, "rev-vdW-DF2": 2.82, "RPBE": 2.59}, "top_over_the_free_atom_eV": {"r²SCAN+rVV10": 0.03, "HSE06+rVV10": 0.15, "rev-vdW-DF2": -0.12, "RPBE": 0.16}, "deepest_minimum_over_the_solid_metal_eV": {"r²SCAN+rVV10": -1.12}, "top_over_the_solid_metal_eV": {"r²SCAN+rVV10": 1.65}, "deepest_minimum_over_an_adatom_on_the_perfect_sheet_eV": {"r²SCAN+rVV10": -1.36, "HSE06+rVV10": -1.45, "rev-vdW-DF2": -1.51, "RPBE": -1.56}, "top_over_an_adatom_on_the_perfect_sheet_eV": {"r²SCAN+rVV10": 1.42, "HSE06+rVV10": 1.47, "rev-vdW-DF2": 1.19, "RPBE": 1.19}}, "agreement": {"barrier_from_above": "The 4 functionals span 0.23 eV (8% of r²SCAN+rVV10's value), and agree on the sign.", "binding_energy": "The 4 functionals span 0.23 eV (8% of r²SCAN+rVV10's value), and agree on the sign.", "top_over_the_free_atom": "The 4 functionals span 0.28 eV, and differ in sign."}, "rates": {"about": "log₁₀ of the passages a second of an atom at the upper landing, by Arrhenius's law with an assumed, and not calculated, attempt frequency of 10¹³ per second. It leaves out getting away on the far side, and the atom's leaving by easier ways.", "at_100_C": {"r²SCAN+rVV10": -24.4, "HSE06+rVV10": -26.4, "rev-vdW-DF2": -23.3, "RPBE": -24.0, "spread_in_decades": 3.1}, "at_400_C": {"r²SCAN+rVV10": -7.7, "HSE06+rVV10": -8.9, "rev-vdW-DF2": -7.1, "RPBE": -7.5, "spread_in_decades": 1.7}}, "landing_from_above": {"height_A": 1.74, "nearest_neighbours_A": {"C": [2.08, 2.22, 2.22]}, "guest_hirshfeld_moment_muB": 0.02, "guest_bader_charge_e": 0.91, "largest_move_of_a_sheet_atom_A": 0.63, "cell_moment_muB": {"r²SCAN+rVV10": 1.0, "HSE06+rVV10": 1.0, "rev-vdW-DF2": 1.0, "RPBE": 1.0}, "work_function_of_the_upper_face_eV": 3.69}, "top_of_the_path": {"height_A": -0.0, "nearest_neighbours_A": {"C": [1.67, 1.68, 1.95, 2.06, 2.06]}, "guest_hirshfeld_moment_muB": 0.02, "guest_bader_charge_e": 0.82, "largest_move_of_a_sheet_atom_A": 0.92, "cell_moment_muB": {"r²SCAN+rVV10": 1.0, "HSE06+rVV10": 1.0, "rev-vdW-DF2": 0.99, "RPBE": 1.0}, "work_function_of_the_upper_face_eV": 4.45, "energy_of_bending_the_sheet_alone_eV": 1.64}, "path": {"about": "From above to below, in r²SCAN+rVV10, without the finer mesh. Energies count from the landing from above, and the images' include the smearing's entropy.", "steps": [{"minimum_eV": 0.0, "height_A": 1.74, "nearest_neighbours_A": {"C": [2.08, 2.22, 2.22]}}, {"hop": "climbed", "top_eV": 2.78, "images_height_A": [1.74, 1.73, 1.25, -0.0, -0.95, -1.72, -1.64, -1.74], "images_eV": [0.0, 0.01, 0.68, 2.78, 1.19, 0.02, 0.15, 0.0], "images_cell_moment_muB": [1.0, 1.0, 1.0, 1.0, 1.0, 1.0, 1.0, 1.0], "its_dips_relaxed": [{"minimum_eV": 0.0, "height_A": -1.74, "nearest_neighbours_A": {"C": [2.08, 2.22, 2.23]}}]}, {"minimum_eV": 0.0, "height_A": -1.74, "nearest_neighbours_A": {"C": [2.08, 2.22, 2.22]}}], "crosses_this_far_from_the_axis_A": 0.5}, "structures": {"about": "Cartesian positions in Å, from r²SCAN+rVV10, of the guest and of 24 of the sheet's atoms about its way.", "cell": [[14.728, 0.0, 0.0], [-7.364, 12.755, 0.0], [0.0, 0.0, 14.0]], "empty": ["C 1.19 -0.51 0.00", "C -1.14 1.99 0.00", "C 0.15 1.29 0.00", "C -1.18 3.46 0.00", "C 1.15 -1.98 0.00", "C 2.40 -2.75 0.00", "C 2.46 0.05 0.00", "C 3.68 -0.68 0.00", "C 1.28 2.10 0.00", "C 2.53 1.46 0.00", "C 0.02 4.21 0.00", "C 1.25 3.53 0.00", "C 3.66 -2.09 0.00", "C 3.73 2.15 0.00", "C -3.73 -0.74 0.00", "C -3.72 -2.15 0.00", "C -2.50 -2.86 0.00", "C -2.50 -0.04 0.00", "C -1.37 -0.79 0.00", "C -3.65 2.10 0.00", "C -2.43 1.38 0.00", "C 0.00 -4.21 0.00", "C -1.28 -2.15 0.00", "C -0.02 -2.79 0.00"], "landing_from_above": ["Li 0.10 0.05 1.84", "C 1.17 -0.49 -0.02", "C -1.14 1.97 0.03", "C 0.16 1.26 -0.02", "C -1.18 3.44 -0.01", "C 1.13 -1.97 0.03", "C 2.39 -2.74 -0.02", "C 2.46 0.06 -0.06", "C 3.68 -0.68 -0.07", "C 1.29 2.10 -0.06", "C 2.54 1.47 -0.09", "C 0.02 4.21 -0.04", "C 1.25 3.52 -0.06", "C 3.65 -2.09 -0.06", "C 3.74 2.16 -0.10", "C -3.73 -0.74 0.16", "C -3.73 -2.15 0.13", "C -2.50 -2.86 0.16", "C -2.50 -0.05 0.31", "C -1.37 -0.79 0.63", "C -3.65 2.10 0.05", "C -2.43 1.36 0.14", "C -0.01 -4.21 0.06", "C -1.29 -2.14 0.31", "C -0.04 -2.78 0.14"], "top_of_the_path": ["Li 0.47 0.24 -0.03", "C 1.43 -0.88 -0.80", "C -1.28 2.20 0.53", "C -0.05 1.64 0.74", "C -1.26 3.60 0.36", "C 1.28 -2.21 -0.55", "C 2.50 -2.90 -0.37", "C 2.47 -0.04 -0.39", "C 3.72 -0.73 -0.27", "C 1.19 2.14 0.30", "C 2.41 1.39 -0.04", "C -0.01 4.28 0.28", "C 1.21 3.57 0.22", "C 3.71 -2.15 -0.30", "C 3.64 2.10 -0.02", "C -3.67 -0.70 0.10", "C -3.67 -2.11 0.01", "C -2.44 -2.82 -0.09", "C -2.43 0.01 0.17", "C -1.24 -0.69 -0.04", "C -3.69 2.13 0.26", "C -2.48 1.44 0.36", "C 0.00 -4.26 -0.24", "C -1.21 -2.09 -0.17", "C 0.01 -2.85 -0.35"]}, "run_times": ["relaxation with r²SCAN+rVV10 in our DFT code (2 atoms): 4 s on 8 vCPUs (AMD EPYC).", "starting structures, relaxed by the learned potential PET-MAD-S 1.6 (71 atoms): 60 s on 4 vCPUs (AMD EPYC).", "r²SCAN+rVV10 relaxations in our DFT code, with searches for lower electronic states, 18 runs (71 to 72 atoms): 127 to 320 s each on 16 vCPUs (AMD EPYC, Intel Xeon).", "a search for resting places and paths, by the learned potential PET-MAD-S 1.6 (72 atoms): 696 s on 8 vCPUs (AMD EPYC).", "r²SCAN+rVV10 climbing elastic band in our DFT code, with a search for lower electronic states at its top (72 atoms): 1,293 s on 16 vCPUs (AMD EPYC).", "single points in our DFT code, with searches for lower electronic states, by r²SCAN+rVV10, rev-vdW-DF2, RPBE, 4 runs (1 to 72 atoms): 26 to 323 s each on 16 vCPUs (AMD EPYC).", "HSE06+rVV10 single point in our DFT code, started from r²SCAN+rVV10's, with searches for lower electronic states, 4 runs (1 to 72 atoms): 13 to 23 s each on one H200.", "single points in our DFT code, with searches for lower electronic states, by r²SCAN+rVV10 (71 atoms): 123 s on 16 vCPUs (AMD EPYC).", "r²SCAN+rVV10 relaxation of the solid metal in our DFT code (1 atoms): 7 s on 8 vCPUs (AMD EPYC)."]}